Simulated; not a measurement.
{"formula": "C11H13BrO3", "space_group": "C2", "property": "spin–orbit splittings at the band edges", "method": {"name": "r²SCAN with spin–orbit coupling", "program": "dft", "known_error": "In our tests on 11 semiconductors with no atom heavier than tellurium, r²SCAN's split-off energies were typically 5% under the measured ones (in Carrier and Wei, arXiv:cond-mat/0403409), while its gaps are usually too narrow, and its spin splittings have had only one test against measurement (Sakano et al., arXiv:1205.3005)."}, "notes": ["The bands, and so the gap, were made self-consistent with spin–orbit coupling, with no atom moved.", "Coordinates of k are in the reciprocal axes of the conventional cell.", "The remaining notes are on the crystal's structure and ground state.", "In a crystal of molecules, the gap in r²SCAN+rVV10 was typically 35 to 45% narrower than by G₀W₀ in our tests."], "structure": {"cell": {"a": 18.807, "b": 5.627, "c": 12.16, "beta": 122.1}, "sites": [["C", "4c", 0.064, 0.0006, 0.4136], ["C", "4c", 0.0796, 0.3658, 0.17], ["C", "4c", 0.0928, 0.7435, 0.4287], ["C", "4c", 0.1032, 0.67, 0.3189], ["C", "4c", 0.1227, 0.612, 0.811], ["C", "4c", 0.1341, 0.5723, 0.7087], ["C", "4c", 0.1479, 0.8282, 0.8757], ["C", "4c", 0.1711, 0.7442, 0.6722], ["C", "4c", 0.1784, 0.7031, 0.5558], ["C", "4c", 0.1867, 0, 0.8438], ["C", "4c", 0.1983, 0.9563, 0.7417], ["H", "4c", 0.0039, 0.0266, 0.3227], ["H", "4c", 0.0381, 0.213, 0.1304], ["H", "4c", 0.0475, 0.6229, 0.4296], ["H", "4c", 0.0665, 0.4951, 0.095], ["H", "4c", 0.0565, 0.0498, 0.4936], ["H", "4c", 0.0932, 0.4789, 0.8381], ["H", "4c", 0.11, 0.1206, 0.4153], ["H", "4c", 0.1143, 0.4049, 0.6566], ["H", "4c", 0.1449, 0.3094, 0.2177], ["H", "4c", 0.2073, 0.1657, 0.8969], ["H", "4c", 0.2234, 0.8303, 0.5577], ["H", "4c", 0.2285, 0.0905, 0.716], ["H", "4c", 0.2599, 0.4373, 0.6167], ["O", "4c", 0.0644, 0.4669, 0.2645], ["O", "4c", 0.1436, 0.78, 0.2836], ["O", "4c", 0.2016, 0.4665, 0.5487], ["Br", "4c", 0.1281, 0.8903, 0.0112]], "relaxed_in": "r²SCAN+rVV10", "starting_structure": "a measured one from the Crystallography Open Database"}, "values": {"r²SCAN_gap_without_the_coupling_eV": 4.25, "r²SCAN_gap_with_the_coupling_eV": 4.24, "valence_top_at": "zone-boundary point k = (0, 0, 0.5)", "conduction_bottom_at": "zone-boundary point k = (0, 0, 0.5)", "valence_spin_splitting_meV": 0, "valence_spin_splitting_coefficient_α_eV_Å": "under 0.05", "conduction_spin_splitting_meV": 0, "conduction_spin_splitting_coefficient_α_eV_Å": "under 0.05"}, "ground_state": {"method": "r²SCAN+rVV10", "program": "dft", "energy_above_hull_meV_per_atom": 188, "magnetic_order": "none"}, "notes_on_the_results": {"notes": ["Without the coupling, neither edge is a threefold level that lies clear of the other bands, so no split-off energy is given.", "Spins at the valence edge: the band's two branches lie within 1 meV of each other. Near the zone-boundary point k = (0, 0, 0.5) they have no splitting that is linear in k, or one with a coefficient under 0.05 eV Å. The fit gives about 0.045, which is too small to be resolved here.", "Spins at the conduction edge: the band's two branches lie within 1 meV of each other. Near the zone-boundary point k = (0, 0, 0.5) they have no splitting that is linear in k, or one with a coefficient under 0.05 eV Å.", "The remaining notes are on the crystal's structure and ground state.", "Its volume ends 8% smaller than in the measured structure from which it began. The calculation leaves out thermal and zero-point expansion."]}, "run_times": {"this_property": ["r²SCAN single point, 2 runs (56 atoms): 13 s (24 k-points) and 26 s (81 k-points) on 16 vCPUs (Intel Xeon).", "r²SCAN single point with band energies, 2 runs (56 atoms, 24 k-points): 20 s (bands at 16 k-points) and 49 s (bands at 62 k-points) on 16 vCPUs (Intel Xeon).", "r²SCAN+SOC single point with band energies (56 atoms, 24 k-points, with a search for the band edges over many further k-points): 2.0 min on 16 vCPUs (Intel Xeon).", "Together these used 61 vCPU-minutes."]}}